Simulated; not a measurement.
{"formula": "LaNb2Ir2", "space_group": "I4/mmm", "property": "Mössbauer parameters", "of": {"nucleus": "193Ir"}, "method": {"name": "r²SCAN", "program": "dft", "known_error": "These runs use's own PAW data, which differ from the ground state's."}, "notes": ["Spin–orbit coupling is left out, which can move the gradients at and beside Ir. In our tests it moved some heavy elements' by next to nothing, and Bi's in Bi₂Se₃ by over half."], "values": {"sites": {"Ir": {"isomer_shift_mm_per_s": 2.75, "quadrupole_splitting_mm_per_s": -3.4, "Vzz_1e21_V_per_m2": -22.1, "asymmetry": 0, "Vzz_axis": "along c (towards a neighbouring Ir)"}}}, "structure": {"cell": {"a": 4.486, "c": 10.569}, "sites": [["La", "2a", 0, 0, 0], ["Nb", "4d", 0, 0.5, 0.25], ["Ir", "4e", 0, 0, 0.3714]], "relaxed_in": "r²SCAN", "starting_structure": "a calculated one from the Alexandria database"}, "ground_state": {"method": "r²SCAN", "program": "dft", "energy_above_hull_meV_per_atom": 1, "magnetic_order": "none"}, "notes_on_the_results": {"notes": ["The parameters are for atoms at rest. Velocities are for the γ ray of 73 keV. The splitting has the sign of eQVzz, for the ground level's tabulated quadrupole moment Q of +751 mb (Stone, IAEA, INDC(NDS)-0833, 2021).", "By Löwdin's projections in the DFT code, Ir's d orbitals hold 7.85 electrons, and dxy + dx²−y² − (dxz + dyz)/2 − dz² is −0.04, with z along the axis of Vzz. These counts move charge from anions to cations, so they compare only between sites with like neighbours, and to about 0.03 electron. A positive imbalance makes Vzz more positive, but uneven p orbitals, which aren't counted, often outweigh it.", "The isomer shift is against Ir metal, from the density at the nucleus by a straight line that is fitted to the measured shifts of 7 sites. So few sites make the known error itself unsure, and five of them are complex ions, which we calculated in salts of our own choice."]}, "run_times": {"this_property": ["r²SCAN single point with electric field gradients (5 atoms, 3,888 k-points): 60 s on 4 vCPUs (Intel Xeon).", "r²SCAN single point with electric field gradients on a coarser k-mesh as a check (5 atoms, 1,728 k-points): 14 s on 4 vCPUs (Intel Xeon).", "r²SCAN single point (5 atoms, 864 k-points): 12 s on 4 vCPUs (AMD EPYC).", "Together these used 5.7 vCPU-minutes."]}}